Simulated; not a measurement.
{"formula": "YRuH5", "space_group": "Immm", "property": "refractive index and optical absorption", "method": {"name": "r²SCAN by independent particles, moved to HSE06's gap, without excitons, local fields, phonons or spin–orbit coupling", "program": "dft"}, "notes": ["The onsets share the error of HSE06's gap. In our tests on 13 compounds of Ru, Rh or Os without moments, to which it gave under 2.3 eV, HSE06's gap was always wider than the measured one, by 0.35 eV on average.", "Coordinates of k are in the reciprocal axes of the conventional cell."], "caution": "Some of these results are doubtful; see the notes after them.", "structure": {"cell": {"a": 3.552, "b": 4.881, "c": 6.956}, "sites": [["Y", "2a", 0, 0, 0], ["Ru", "2c", 0.5, 0.5, 0], ["H", "2d", 0.5, 0, 0.5], ["H", "8l", 0, 0.2559, 0.3383]], "relaxed_in": "r²SCAN", "starting_structure": "a calculated one from the Alexandria database"}, "values": {"refractive_index_at_long_wavelengths": 2.62, "electronic_permittivity": 6.85, "refractive_index_at_589_nm": 2.79, "refractive_index_at_589_nm_by_polarisation": {"along a": 2.69, "along b": 2.95, "along c": 2.73}, "birefringence_at_long_wavelengths": 0.236, "birefringence_at_589_nm": 0.268, "abbe_number": null, "onset_of_direct_absorption_at_1_per_μm_eV": 2.49, "onset_above_band_gap_eV": 1.3, "onset_of_direct_absorption_at_10_per_μm_eV": 4.05, "direct_absorption_at_589_nm_per_μm": 0, "efficiency_of_an_ideal_solar_cell_0.5_μm_thick_by_direct_absorption_percent": 4.8}, "ground_state": {"method": "r²SCAN", "program": "dft", "energy_above_hull_meV_per_atom": 41, "magnetic_order": "none"}, "notes_on_the_results": {"notes": ["The shift to HSE06's gap, of 1.28 eV, is probably set by d or f levels. It would then be false for the other transitions, and this spectrum far from the real one.", "Every transition is moved up by 1.28 eV, which makes the least direct gap 2.48 eV, as in HSE06. The band gap in HSE06 is 1.19 eV, and without phonons nothing is absorbed between the two.", "The transition across r²SCAN's least direct gap, at a point near k = (0.52, 0.01, 0.02), is weak: its Kane energy 2|p|²/m is 0.20 eV, as a mean over polarisations (0.00 along a, 0.00 along b and 0.60 along c). The first transition at that point whose mean Kane energy is 1 eV or more lies 2.61 eV higher.", "Some polarisation reaches 1 per μm at 2.48 eV, and at 2.67 eV all of them do, a spread of 0.18 eV. By axis, it is first reached at 2.67 eV along a, 2.58 eV along b and 2.48 eV along c.", "Up to 9 eV, the mean ε₂, smoothed by 0.1 eV, has peaks of 1.2 at 2.8 eV and 12 at 5.4 eV.", "The mean index rises by 0.2563 from 656 to 486 nm, for an Abbe number of 7.0, which doesn't count, since the crystal absorbs at or near those wavelengths.", "Sunlight (AM1.5G) offers 40.5 mA/cm² above the band gap of 1.19 eV, of which a film 500 nm thick on a mirror, with no reflection at its front, absorbs 6.2 by direct transitions. With only the radiative loss of a perfect absorber with that gap, a film's efficiency would be 4.8%. With so indirect a gap a real film also absorbs with a phonon's help, as silicon does, and could be far more efficient. That is as uncertain as the absorption near the edge.", "The shift exceeds the gap that it corrects, so the strength of the absorption near the edge is uncertain.", "The remaining notes are on the crystal's structure and ground state.", "In r²SCAN, a gap as narrow as this crystal's is often half the real one, or less."], "on_the_method": {"known_error": "In our test on pyrite, in which so large a shift was set by d levels, this method put the edge of absorption over 1 eV too high."}}, "run_times": {"this_property": ["HSE06 single point with band energies (7 atoms, 360 k-points, bands at 2 k-points): 15 s on 16 vCPUs (Intel Xeon).", "r²SCAN single point with independent-particle optics (7 atoms, 576 k-points, 288-point k-mesh for the optics, 43 bands, k·p interpolation between the k-points): 32 s on 4 vCPUs (Intel Xeon).", "r²SCAN single point with independent-particle optics (7 atoms, 576 k-points, 1 k-point for the optics, 20 empty bands): 9 s on 4 vCPUs (Intel Xeon).", "Together these used 6.7 vCPU-minutes."]}}